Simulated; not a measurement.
{"formula": "Cu3NbS4", "space_group": "P-43m", "property": "relaxed structure and ground state", "method": {"name": "MS2", "program": "VASP 6.6.1", "in_general": "The crystal is relaxed with density functional theory in VASP, a plane-wave PAW code, using MS2, a meta-GGA functional, with spin. DFT starts from a learned potential's guess (PET-MAD or PET-OMat) where that lies near the starting structure, and from the starting structure too where the guess goes far. A few collinear magnetic orders are tried wherever a moment survives, and the relaxation keeps the starting symmetry unless such an order lowers it. All this is at 0 K, for perfectly ordered crystals, without zero-point energy, spin–orbit coupling, a Hubbard U or long-range dispersion forces. VASP gives the energies, forces and stresses, and our own optimiser moves the atoms and the cell, with the stress corrected for the finite cutoff. In our tests, runs on one structure settled in states up to 0.17 eV per atom apart, and volumes were up to 8% too small."}, "values": {"volume_Å3_per_atom": 20.4, "density_g_per_cm3": 4.19, "formation_energy_eV_per_atom": -0.568, "band_gap_eV": 1.84, "least_direct_gap_eV": 2.22, "magnetic_order": "none"}, "structure": {"cell": {"a": 5.465}, "sites": [["Cu", "3c", 0, 0.5, 0.5], ["Nb", "1b", 0.5, 0.5, 0.5], ["S", "4e", 0.2552, 0.2552, 0.2552]], "relaxed_in": "MS2", "starting_structure": "a measured one from the Crystallography Open Database", "before_relaxation": {"space_group": "P-43m", "cell": {"a": 5.5}, "sites": [["Cu", "3c", 0, 0.5, 0.5], ["Nb", "1b", 0.5, 0.5, 0.5], ["S", "4e", 0.2574, 0.2574, 0.2574]]}}, "measured": ["Measured at 294 K: a = 5.500 Å (Kars et al., Acta Crystallographica E, 2005; COD 2206580). The relaxed volume is 1.9% smaller. In the measured cell, the relaxed fractional coordinates put every atom within 0.03 Å of its measured place."], "notes_on_the_results": {"notes": ["Relaxed Cu₃NbS₄: space group P-43m, 8 atoms in the primitive cell, 20.40 Å³ per atom, 4.19 g/cm³", "Neighbours: Cu has 4 S at 2.35 Å and 2 Nb at 2.73 Å [CuS₄ tetrahedron]. Nb has 4 S at 2.32 Å and 6 Cu at 2.73 Å [NbS₄ tetrahedron]. S has 1 Nb at 2.32 Å and 3 Cu at 2.35 Å. The shortest Cu–Cu distance is 3.86 Å.", "Formation energy: −0.568 eV per atom, from fcc Cu (space group Fm-3m), bcc Nb (space group Im-3m) and orthorhombic S₈ (space group Fddd).", "Magnetism: no moments survive from a start with parallel spins.", "Band gap (MS2): 1.84 eV, indirect, from R to X. The least direct gap is 2.22 eV, at X."]}, "run_times": {"this_calculation": ["VASP, MS2 single point, 2 runs (8 atoms): 94 s (128 k-points) and 2.8 min (32 k-points, spin-polarised, light settings) on 4 vCPUs (AMD EPYC).", "The learned potential PET-OMat, finite-difference Hessian to precondition DFT's relaxation (8 atoms): 9 s on 4 vCPUs (AMD EPYC).", "VASP, MS2 relaxation (8 atoms, 32 k-points, 3 steps): 3.0 min on 16 vCPUs (AMD EPYC).", "VASP, MS2 single point with band energies (8 atoms, 54 k-points, bands at 71 k-points): 5.5 min on 4 vCPUs (AMD EPYC).", "Together these used 89 vCPU-minutes."]}}